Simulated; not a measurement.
{"formula": "C12H11CdN9O3", "space_group": "C2", "property": "orbital make-up of the electronic states", "method": {"name": "r²SCAN+rVV10, with Löwdin's projections of the states", "program": "our DFT code", "known_error": "In our tests on 61 crystals, our DFT code and VASP agreed within 0.05 eV on a centre and 1 point on a share nine times in ten, but another choice of orbitals often changes a share by 10 to 60% of itself, and typically moves a centre by 0.1 eV, or by 0.3 for an early metal's d and 0.7 for a metal's p."}, "notes": ["Our DFT code projects the states on free atoms' orbitals, made orthogonal by Löwdin's method, and our own script averages over energy, so counts and shares are approximate.", "A shell's centre is the mean energy of the middle 80% of its filled states, over all its element's atoms, and its marks are the means around their 10% and 90% points. Its count includes its share of the bonds, so a formally empty shell has one too.", "What a shell has below the lowest energy that is counted, as in the 2s bands of N, O and F, is left out, so its count can be short.", "In our tests against measurement (in arXiv:1505.05245 and arXiv:2007.11150), r²SCAN put the d states of Zn and Cd 1.6 to 3.2 eV too high.", "Energies are from the valence-band top, and states are counted down to −12 eV, or −17 for Cd 4d. A shell may have gaps between its marks, so its centre is a mean and needn't be a level. Weight in a distant band can pull a mark far out, and the centre too.", "The shares of the highest filled and the lowest empty state are means over any states that are degenerate with them. Those within 0.3 eV can differ, since a flatter band nearby can outweigh that state.", "The rest of the states lies in shells that aren't named, such as most elements' outer s, or in no orbital, as between the atoms. Most metals' empty p shells aren't projected on, so their neighbours' counts and shares take in part of that weight.", "The remaining notes are on the crystal's structure and ground state.", "The gap in r²SCAN+rVV10 is typically 20 to 30% too narrow, by our tests."], "structure": {"cell": {"a": 24.879, "b": 8.32, "c": 7.912, "beta": 105.01}, "sites": [["Cd", "4c", 0.1324, 0.0049, 0.2117], ["C", "4c", -0.0007, 0.6387, 0.2492], ["C", "4c", 0.0224, 0.4889, 0.2303], ["C", "4c", 0.0292, 0.7771, 0.231], ["C", "4c", 0.0538, 0.6534, 0.7095], ["C", "4c", 0.0672, 0.1322, 0.8167], ["C", "4c", 0.0731, 0.1311, 0.5305], ["C", "4c", 0.0736, 0.4832, 0.1909], ["C", "4c", 0.1003, 0.6263, 0.1746], ["C", "4c", 0.1292, 0.573, 0.6569], ["C", "4c", 0.1715, 0.4582, 0.6334], ["C", "4c", 0.2168, 0.3026, 0.1647], ["C", "4c", 0.2211, 0.8827, 0.9847], ["O", "4c", 0.0841, 0.5179, 0.7047], ["O", "4c", 0.1941, 0.8911, 0.4613], ["O", "4c", 0.2468, 0.1586, 0.6361], ["N", "4c", 0.0498, 0.1631, 0.6531], ["N", "4c", 0.078, 0.7807, 0.6698], ["N", "4c", 0.0764, 0.1161, 0.9686], ["N", "4c", 0.0786, 0.7701, 0.1958], ["N", "4c", 0.0898, 0.1137, 0.4065], ["N", "4c", 0.127, 0.7279, 0.6361], ["N", "4c", 0.1852, 0.869, 0.0537], ["N", "4c", 0.1947, 0.2156, 0.2411], ["N", "4c", 0.2383, 0.4116, 0.0855], ["H", "4c", 0.001, 0.3792, 0.2475], ["H", "4c", 0.0131, 0.8955, 0.2477], ["H", "4c", 0.0923, 0.3692, 0.1733], ["H", "4c", 0.1404, 0.6288, 0.1446], ["H", "4c", 0.1561, 0.3867, 0.5148], ["H", "4c", 0.1711, 0.8398, 0.5311], ["H", "4c", 0.1821, 0.3741, 0.7425], ["H", "4c", 0.2088, 0.5223, 0.6241], ["H", "4c", 0.217, 0.8041, 0.4298], ["H", "4c", 0.2277, 0.0691, 0.5648], ["H", "4c", 0.2417, 0.6155, 0.2467]], "relaxed_in": "r²SCAN+rVV10", "starting_structure": "a measured one from the Crystallography Open Database"}, "values": {"filled_shells": {"Cd 4d": {"electrons_per_atom": 9.9, "centre_eV": -6.23, "lower_mark_eV": -7.1, "upper_mark_eV": -3.8}, "C 2p": {"electrons_per_atom": 2.5, "centre_eV": -4.94, "lower_mark_eV": -9.7, "upper_mark_eV": -1.6}, "O 2p": {"electrons_per_atom": 4.8, "centre_eV": -4.45, "lower_mark_eV": -8.2, "upper_mark_eV": -1.4}, "N 2p": {"electrons_per_atom": 3.7, "centre_eV": -3.46, "lower_mark_eV": -8.9, "upper_mark_eV": -0.4}, "H 1s": {"electrons_per_atom": 0.6, "centre_eV": -5.8, "lower_mark_eV": -9.0, "upper_mark_eV": -3.3}}, "shares_within_0.3_eV_of_the_valence_band_top_percent": {"N 2p": 95, "C 2p": 3, "Cd 4d": 1, "the rest": 1}, "shares_within_0.3_eV_of_the_conduction_band_bottom_percent": {"C 2p": 71, "N 2p": 19, "O 2p": 5, "H 1s": 1, "the rest": 3}, "shares_of_the_highest_filled_state_percent": {"N 2p": 93, "C 2p": 5, "the rest": 1}, "shares_of_the_lowest_empty_state_percent": {"C 2p": 71, "N 2p": 19, "O 2p": 6, "H 1s": 1, "the rest": 4}}, "ground_state": {"method": "r²SCAN+rVV10", "program": "our DFT code", "energy_above_hull_meV_per_atom": 258, "magnetic_order": "none"}, "notes_on_the_results": {"notes": ["The remaining notes are on the crystal's structure and ground state.", "Its volume ends 7% smaller than in the measured structure from which it began. The calculation leaves out thermal and zero-point expansion."]}, "run_times": {"this_property": ["Our DFT code, r²SCAN+rVV10 single point with density of states (72 atoms, 4×4×4 k-mesh, 392-point k-mesh for the density of states): 15 min on 16 vCPUs (Intel Xeon)."]}}